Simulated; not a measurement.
{"formula": "C17H17N3O", "space_group": "P2_1", "property": "refractive index and optical absorption", "method": {"name": "r²SCAN+rVV10 by independent particles, moved to HSE06's gap, without excitons, local fields, phonons or spin–orbit coupling", "program": "dft", "known_error": "In our tests on three crystals of molecules or rare-gas atoms the refractive index was 6 to 9% too high, partly because their relaxed cells are denser than the measured ones."}, "notes": ["Local fields, which are strong in a molecule or a molecular ion, would lower the index most along its bonds, and can halve the birefringence, though they hardly changed a carbonate's.", "The onsets rest on HSE06's gap, which is too narrow in such crystals, and leave out excitons, which lower a real edge and so take back much of that error, or reverse it. In our two tests, that gap lay 0.3 and 0.4 eV above the measured edge of absorption.", "Coordinates of k are in the reciprocal axes of the conventional cell.", "The remaining notes are on the crystal's structure and ground state.", "In a crystal of molecules, the gap in r²SCAN+rVV10 was typically 35 to 45% narrower than by G₀W₀ in our tests."], "values": {"refractive_index_at_long_wavelengths": 1.78, "electronic_permittivity": 3.17, "refractive_index_at_589_nm": 1.83, "refractive_index_at_589_nm_by_polarisation": {"at 41° from c": 1.73, "along b": 1.75, "at 34° from a": 2.0}, "birefringence_at_long_wavelengths": 0.237, "birefringence_at_589_nm": 0.273, "abbe_number": 22, "onset_of_direct_absorption_at_1_per_μm_eV": 4.5, "onset_above_band_gap_eV": 0.01, "onset_of_direct_absorption_at_10_per_μm_eV": 4.5, "direct_absorption_at_589_nm_per_μm": 0, "efficiency_of_an_ideal_solar_cell_0.5_μm_thick_by_direct_absorption_percent": 0.0}, "structure": {"cell": {"a": 8.699, "b": 8.017, "c": 9.721, "beta": 97.24}, "sites": [["C", "2a", -0.0026, 0, 0.4013], ["C", "2a", 0.0058, 0.8124, 0.2062], ["C", "2a", 0.0717, 0.9409, 0.2917], ["C", "2a", 0.1071, 0.6518, 0.012], ["C", "2a", 0.1367, 0.2415, 0.776], ["C", "2a", 0.1412, 0.4273, 0.5762], ["C", "2a", 0.1536, 0.8069, 0.7979], ["C", "2a", 0.2069, 0.6921, 0.9005], ["C", "2a", 0.2102, 0.3004, 0.6671], ["C", "2a", 0.2185, 0.4779, 0.4534], ["C", "2a", 0.2413, 0.8419, 0.6919], ["C", "2a", 0.309, 0.4854, 0.1251], ["C", "2a", 0.3476, 0.6099, 0.897], ["C", "2a", 0.3653, 0.2318, 0.6446], ["C", "2a", 0.3835, 0.7633, 0.6892], ["C", "2a", 0.4009, 0.4793, 1.0031], ["C", "2a", 0.4357, 0.6477, 0.7905], ["H", "2a", 0.0142, 0.1396, 0.0327], ["H", "2a", 0.0468, 0.1008, 0.4672], ["H", "2a", 0.0426, 0.8676, 0.8016], ["H", "2a", 0.1561, 0.58, 0.3971], ["H", "2a", 0.1888, 0.1441, 0.8438], ["H", "2a", 0.1985, 0.9292, 0.6114], ["H", "2a", 0.2215, 0.3727, 0.382], ["H", "2a", 0.3384, 0.5172, 0.4832], ["H", "2a", 0.3218, 0.3706, 0.1851], ["H", "2a", 0.3454, 0.5904, 0.1939], ["H", "2a", 0.3622, 0.1746, 0.5419], ["H", "2a", 0.3883, 0.3561, 0.954], ["H", "2a", 0.4034, 0.1372, 0.7219], ["H", "2a", 0.4529, 0.3306, 0.6512], ["H", "2a", 0.4532, 0.7918, 0.6071], ["H", "2a", 0.4538, 0.0861, 0.2122], ["H", "2a", 0.4752, 0.9928, 0.9613], ["O", "2a", 0.1459, 0.4996, 0.0793], ["N", "2a", 0.1097, 0.7871, 0.1142], ["N", "2a", 0.2095, 0.9859, 0.2473], ["N", "2a", 0.2318, 0.8927, 0.1423]], "relaxed_in": "r²SCAN+rVV10", "starting_structure": "a measured one from the Crystallography Open Database"}, "ground_state": {"method": "r²SCAN+rVV10", "program": "dft", "energy_above_hull_meV_per_atom": 202, "magnetic_order": "none"}, "notes_on_the_results": {"notes": ["Every transition is moved up by 0.78 eV, which makes the least direct gap 4.50 eV, as in HSE06. That is also its band gap, to within 0.02 eV.", "The transition across r²SCAN+rVV10's least direct gap, at a point near k = (0.47, 0.46, 0.12), is weak: its Kane energy 2|p|²/m is 0.67 eV, as a mean over polarisations. Several states lie at each end, and the Kane energy is summed over those at one end. The first transition at that point whose mean Kane energy is 1 eV or more lies 0.30 eV higher. But absorption is strong just above that gap, so the transition across the least direct gap doesn't describe the edge.", "Up to 11 eV, the mean ε₂, smoothed by 0.1 eV, has peaks of 4.9 at 4.8 eV and 5.7 at 6.0 eV."]}, "run_times": {"this_property": ["HSE06 single point with band energies (76 atoms, 8 k-points, bands at 6 k-points): 1.7 min on 16 vCPUs (Intel Xeon).", "r²SCAN+rVV10 single point with independent-particle optics (76 atoms, 30 k-points, 277 bands, k·p interpolation between the k-points): 81 s on 16 vCPUs (Intel Xeon).", "r²SCAN+rVV10 single point with independent-particle optics (76 atoms, 30 k-points, 1 k-point for the optics, 110 empty bands): 46 s on 16 vCPUs (Intel Xeon).", "Together these used 61 vCPU-minutes."]}}